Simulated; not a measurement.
{"formula": "TiCuZn6", "space_group": "Amm2", "property": "orbital make-up of the electronic states", "method": {"name": "r²SCAN, with Löwdin's projections of the states", "program": "our DFT code", "known_error": "In our tests on 61 crystals, our DFT code and VASP agreed within 0.05 eV on a centre and 1 point on a share nine times in ten, but another choice of orbitals often changes a share by 10 to 60% of itself, and typically moves a centre by 0.1 eV, or by 0.3 for an early metal's d and 0.7 for a metal's p."}, "notes": ["Our DFT code projects the states on free atoms' orbitals, made orthogonal by Löwdin's method, and our own script averages over energy, so counts and shares are approximate.", "A shell's centre is the mean energy of the middle 80% of its filled states, over all its element's atoms, and its marks are the means around their 10% and 90% points. Its count includes its share of the bonds, so a formally empty shell has one too.", "In our tests against measurement (in arXiv:1505.05245 and arXiv:2007.11150), r²SCAN put the d states of Zn and Cd 1.6 to 3.2 eV too high.", "Energies are from the Fermi level, and states are counted down to −12 eV, or −17 for Ti 3d and Zn 3d. A shell may have gaps between its marks, so its centre is a mean and needn't be a level. Weight in a distant band can pull a mark far out, and the centre too.", "Densities of states are of both spins, and are converged to about 5%, except beside narrow peaks and in dips. Those at the Fermi level are averaged over about 0.1 eV, so beside a steep edge they take in its tail."], "caution": "Some of these results are doubtful; see the notes after them.", "values": {"filled_shells": {"Ti 3d": {"electrons_per_atom": 3.5, "centre_eV": -1.47, "lower_mark_eV": -5.2, "upper_mark_eV": -0.3}, "Cu 3d": {"electrons_per_atom": 9.8, "centre_eV": -3.16, "lower_mark_eV": -3.9, "upper_mark_eV": -2.3}, "Zn 3d": {"electrons_per_atom": 10.0, "centre_eV": -7.72, "lower_mark_eV": -8.3, "upper_mark_eV": -7.2}}, "states_at_the_fermi_level_per_eV_per_atom": 0.35, "mean_states_per_eV_per_atom_in_ranges_from_the_fermi_level": {"−1.5 to 0 eV": 0.43, "−0.3 to 0 eV": 0.32, "0 to 0.3 eV": 0.39, "0 to 1.5 eV": 0.4}, "shares_at_the_fermi_level_percent": {"Ti 3d": 54, "Cu 3d": 3, "Zn 3d": 2, "the rest": 41}, "states_at_the_fermi_level_per_eV_per_atom_of_its_element": {"Ti 3d": 1.52, "Cu 3d": 0.09, "Zn 3d": 0.01}}, "structure": {"cell": {"a": 4.128, "b": 6.145, "c": 8.907}, "sites": [["Ti", "2a", 0, 0, 0], ["Cu", "2b", 0.5, 0, 0.2454], ["Zn", "2a", 0, 0, 0.4378], ["Zn", "2b", 0.5, 0, 0.8047], ["Zn", "4d", 0, 0.2163, 0.7226], ["Zn", "4e", 0.5, 0.216, 0.5267]], "relaxed_in": "r²SCAN", "starting_structure": "a calculated one from the Alexandria database"}, "ground_state": {"method": "r²SCAN", "program": "our DFT code", "energy_above_hull_meV_per_atom": 72, "magnetic_order": "antiferromagnetic"}, "notes_on_the_results": {"notes": ["Within 1.5 eV of the Fermi level the density of states, per eV and atom and averaged over about 0.1 eV, is highest (0.70) at +1.40 eV. Within 1.5 eV of the Fermi level it is lowest (0.25) at +0.90 eV.", "The rest of the states lies in shells that aren't named, such as most elements' outer s, or in no orbital, as between the atoms. At the Fermi level it is so large that the named shells are a poor description. Most metals' empty p shells aren't projected on, so their neighbours' counts and shares take in part of that weight.", "The remaining notes are on the crystal's structure and ground state.", "Only some starts reach its moments, and DFT often gives such a metal moments that the real one lacks, so this one's may not be real."]}, "run_times": {"this_property": ["Our DFT code, r²SCAN single point with density of states (16 atoms, 252 k-points, 1,573-point k-mesh for the density of states, spin-polarised): 4.9 min on 16 vCPUs (Intel Xeon)."]}}